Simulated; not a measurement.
{"formula": "ScMg2Rh", "space_group": "Cmcm", "property": "optical response and colour of a metal", "method": {"name": "r²SCAN", "program": "dft", "known_error": "In our tests on 21 metals, its reflectance near 633 nm missed the measured one by 4 percentage points in the median, but by 19 to 28 in copper, TiN and AuAl₂, and in an earlier test by 38 in VN."}, "notes": ["The spectrum is that of independent particles, without local fields or spin–orbit coupling. The free electrons' damping isn't calculated, but taken as 0.1 eV. The transitions between bands are smeared by 0.1 eV, and their lifetimes, which would smooth peaks and dips, are left out.", "A reflectance is a flat surface's at normal incidence, and the colour is that of its mirror reflection in daylight. They and ε are means over polarisations. The film is free-standing and has that mean ε, and the sunlight is AM1.5G. The sphere is far smaller than the wavelength, and a value for a range is a mean over photon energy. The dip is the lowest clear local minimum from 390 to 750 nm, and its place is only rough.", "The lowest plasmon is taken as the first energy at which ε₁ rises through zero with an ε₂ under 2, or under 5 if that zero is sharp. The strongest peak of energy loss can lie far higher. Over 8 eV ε₁ often grazes zero, so the plasmon can be many eV wide, and another zero could have counted. Its energy hasn't been tested against measurement."], "values": {"unscreened_plasma_energy_of_free_electrons_eV": 4.21, "least_unscreened_plasma_energy_over_polarisations_eV": 4.03, "polarisation_of_plasmon_and_onset": "none, as they are those of the mean ε", "lowest_plasmon_eV": 11.16, "interband_onset_eV": null, "reflectance_percent": {"450 nm": 49, "550 nm": 48, "633 nm": 53, "650 nm": 55}, "permittivity_at_633_nm": {"ε1": -3.9, "ε2": 13}, "dip_in_reflectance": {"wavelength_nm": 550, "reflectance_percent": 48}, "interband_ε2": {"0.5 eV": 83, "0.75 eV": 46, "1 eV": 25, "1.25 eV": 20, "1.5 eV": 17, "2 eV": 13, "3 eV": 13, "5 eV": 5.1}, "plasmonic_quality_−ε1/ε2_at_633_nm": 0.3, "colour_CIELAB": {"L*": 76, "a*": 2, "b*": 0, "C*": 2}, "sunlight_absorbed_by_an_opaque_piece_percent": 39, "daylight_through_a_10_nm_film_percent": 32, "width_of_hyperbolic_range_eV": 0.0, "absorption_of_a_small_sphere_in_water_um2_per_um3": {"400 to 700 nm": 20, "700 to 1350 nm": 6.6}, "mean_interband_ε2_from_800_to_2500_nm": 35}, "structure": {"cell": {"a": 3.911, "b": 9.452, "c": 8.493}, "sites": [["Sc", "4c", 0, 0.0627, 0.25], ["Mg", "8f", 0, 0.3506, 0.0582], ["Rh", "4c", 0, 0.7518, 0.25]], "relaxed_in": "r²SCAN", "starting_structure": "a calculated one from the Alexandria database"}, "ground_state": {"method": "r²SCAN", "program": "dft", "energy_above_hull_meV_per_atom": 99, "magnetic_order": "none"}, "notes_on_the_results": {"notes": ["The free electrons' plasma energy is 4.21 eV (4.3 along a, 4.0 along b and 4.2 along c). With the transitions between bands, the lowest plasmon lies at 11.16 eV, where the mean ε₁ rises through zero and ε₂, with the free electrons' part, is 0.93.", "The mean ε₂ of the transitions between bands is already over 1 at 0.3 eV, the lowest energy that is looked at, so no onset is given. A clear window, in which it stays under 1 just above the plasmon, is looked for only where the plasmon lies under 5 eV.", "At 633 nm, by axis, ε is −5.1 + 15i along a, −5.5 + 15i along b and −1.2 + 9.5i along c. Depending on the polarisation, it reflects 57% along a, 58% along b and 44% along c, a contrast of 13 points by the unrounded values.", "The absorption of a small sphere of it in water has no strong, clear peak between 0.5 and 5 eV, but rises to 109 μm² per μm³ by 5 eV. The sphere's plasmon needs ε₁ near −3.5 and a small ε₂.", "From 2.04 eV to 2.45 eV, ε₁ is negative for one polarisation and positive for another, and that is the widest of several such stretches. But to count as hyperbolic it has to be larger in size than ε₂ in both, and no such range is 0.05 eV wide. Within that stretch it comes nearest at 2.29 eV, where ε is −2.9 + 14i along a, −1.7 + 13i along b and 2.7 + 13i along c."]}, "run_times": {"this_property": ["r²SCAN single point with independent-particle optics (8 atoms, 432 k-points, 216-point k-mesh for the optics, 116 bands, k·p interpolation between the k-points): 97 s on 4 vCPUs (Intel Xeon)."]}}